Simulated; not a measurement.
{"series": "W on Ga's site in different crystals, at a charge of +3, as a scatterer of heat", "what_changes": "the host, in order of its own conductivity", "about": "These values are gathered from the members' own records, and the series may have further members that aren't given here. A pair of members is compared in the methods that have both. The methods disagree on it if two put it in opposite orders, each by more than any stated margin, and it's otherwise too close to tell if one is within that margin. Signs are counted likewise. A percentage is null where the mean size is within the margin. Agreement between methods doesn't show that they're right.", "quantities": [{"quantity": "the thermal resistivity that 1e20 defects per cm³ add at 300 K, in m K/kW", "methods_and_checks": ["Each value is from VASP's force constants in that method, our T-matrix for one defect, and phono3py's Boltzmann equation, with our own sum over the three lowest branches. HSE06 and PBEsol take part of their force constants from r²SCAN, so the three aren't independent. Scattering by free carriers is left out, and for dopants that give them the measured added resistivity is typically four times r²SCAN's. For other impurities r²SCAN's is typically off by a factor of 1.6, either way. Both missed our pass mark of 1.5. Defects nearly always lower the conductivity, so the tally of signs says little here."], "members": [{"member": "α-Ga2O3", "r²SCAN": 19.8, "HSE06": 20.0, "PBEsol": 21.3}, {"member": "β-Ga2O3", "note": "It's at 4i (0.3412, 0, 0.1853).", "r²SCAN": 36.0, "HSE06": 40.0, "PBEsol": 37.2}, {"member": "ordered InGaZnO4", "r²SCAN": 15.2, "HSE06": 15.2, "PBEsol": 15.7}, {"member": "GaN", "r²SCAN": 7.47, "HSE06": 7.25, "PBEsol": 7.76}], "agreement": {"all methods": {"on_each_member's_sign": {"agree": 4, "disagree": 0}, "on_each_pair's_order": {"agree": 6, "disagree": 0}}, "HSE06 against r²SCAN": {"on_each_member's_sign": {"agree": 4, "disagree": 0}, "on_each_pair's_order": {"agree": 6, "disagree": 0}, "mean_difference": 0.995, "mean_absolute_difference_as_percent_of_the_mean_size": 5.6, "mean_absolute_difference_in_changes_between_members_as_percent_of_their_mean_size": 14.3}, "PBEsol against r²SCAN": {"on_each_member's_sign": {"agree": 4, "disagree": 0}, "on_each_pair's_order": {"agree": 6, "disagree": 0}, "mean_difference": 0.873, "mean_absolute_difference_as_percent_of_the_mean_size": 4.4, "mean_absolute_difference_in_changes_between_members_as_percent_of_their_mean_size": 4.8}}}, {"quantity": "the fall in the conductivity, as a mean over directions, at 300 K with 1e20 defects per cm³, in per cent", "methods_and_checks": ["Each value is from VASP's force constants in that method, our T-matrix for one defect, and phono3py's Boltzmann equation, with our own sum over the three lowest branches. HSE06 and PBEsol take part of their force constants from r²SCAN, so the three aren't independent. Scattering by free carriers is left out, and for dopants that give them the measured added resistivity is typically four times r²SCAN's. For other impurities r²SCAN's is typically off by a factor of 1.6, either way. Both missed our pass mark of 1.5. Defects nearly always lower the conductivity, so the tally of signs says little here."], "members": [{"member": "α-Ga2O3", "r²SCAN": 24.2, "HSE06": 22.5, "PBEsol": 24.3}, {"member": "β-Ga2O3", "note": "It's at 4i (0.3412, 0, 0.1853).", "r²SCAN": 40.7, "HSE06": 39.7, "PBEsol": 39.1}, {"member": "ordered InGaZnO4", "r²SCAN": 27.3, "HSE06": 27.9, "PBEsol": 26.8}, {"member": "GaN", "r²SCAN": 63.8, "HSE06": 63.0, "PBEsol": 63.2}], "agreement": {"margin": 1.0, "all methods": {"on_each_member's_sign": {"agree": 4, "disagree": 0}, "on_each_pair's_order": {"agree": 6, "disagree": 0}}, "HSE06 against r²SCAN": {"on_each_member's_sign": {"agree": 4, "disagree": 0}, "on_each_pair's_order": {"agree": 6, "disagree": 0}, "mean_difference": -0.725, "mean_absolute_difference_as_percent_of_the_mean_size": 2.6, "mean_absolute_difference_in_changes_between_members_as_percent_of_their_mean_size": 5.4}, "PBEsol against r²SCAN": {"on_each_member's_sign": {"agree": 4, "disagree": 0}, "on_each_pair's_order": {"agree": 6, "disagree": 0}, "mean_difference": -0.65, "mean_absolute_difference_as_percent_of_the_mean_size": 1.8, "mean_absolute_difference_in_changes_between_members_as_percent_of_their_mean_size": 3.9}}}, {"quantity": "the guest's mean stiffness against being moved alone, as a change in per cent from that of the atom that it replaces", "methods_and_checks": ["Each value is from VASP's force constants in that method, our T-matrix for one defect, and phono3py's Boltzmann equation, with our own sum over the three lowest branches. HSE06 and PBEsol take part of their force constants from r²SCAN, so the three aren't independent. Scattering by free carriers is left out, and for dopants that give them the measured added resistivity is typically four times r²SCAN's. For other impurities r²SCAN's is typically off by a factor of 1.6, either way. Both missed our pass mark of 1.5."], "members": [{"member": "α-Ga2O3", "r²SCAN": 139.0, "HSE06": 156.0, "PBEsol": 149.0}, {"member": "β-Ga2O3", "note": "It's at 4i (0.3412, 0, 0.1853).", "r²SCAN": 123.0, "HSE06": 142.0, "PBEsol": 137.0}, {"member": "ordered InGaZnO4", "r²SCAN": 157.0, "HSE06": 178.0, "PBEsol": 171.0}, {"member": "GaN", "r²SCAN": 151.0, "HSE06": 162.0, "PBEsol": 154.0}], "agreement": {"margin": 2.0, "all methods": {"on_each_member's_sign": {"agree": 4, "disagree": 0}, "on_each_pair's_order": {"agree": 6, "disagree": 0}}, "HSE06 against r²SCAN": {"on_each_member's_sign": {"agree": 4, "disagree": 0}, "on_each_pair's_order": {"agree": 6, "disagree": 0}, "mean_difference": 17.0, "mean_absolute_difference_as_percent_of_the_mean_size": 11.9, "mean_absolute_difference_in_changes_between_members_as_percent_of_their_mean_size": 28.1}, "PBEsol against r²SCAN": {"on_each_member's_sign": {"agree": 4, "disagree": 0}, "on_each_pair's_order": {"agree": 6, "disagree": 0}, "mean_difference": 10.2, "mean_absolute_difference_as_percent_of_the_mean_size": 7.2, "mean_absolute_difference_in_changes_between_members_as_percent_of_their_mean_size": 32.5}}}]}